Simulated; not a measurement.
{"formula": "Hf2TiS6", "space_group": "C2/m", "property": "dielectric response", "method": {"name": "r²SCAN perturbation theory for the field, and r²SCAN+rVV10 finite displacements for the vibrations, at 0 K", "program": "dft", "known_error": "In our tests against measurements, in r²SCAN, electronic permittivities over 5, in transition metals' compounds, were typically 16% too high (12 crystals), and static ones over 40 were from 6 to 130% too high, the largest worst (8, mostly measured at room temperature)."}, "notes": ["In our tests on crystals that have gaps under 1.5 eV and no Pb or Bi, the electronic permittivity was up to 40% off.", "The indices and the reflectance, at normal incidence, hold well below the gap and above the vibrations, and the polarisability is by Clausius and Mossotti's relation. A single permittivity is a mean over directions, and the single index and the reflectance follow from the mean electronic permittivity. The principal indices are listed lowest first, and the birefringence is their spread.", "Tensors have x along a and y in the plane of a and b, and a Born tensor is that of the atom at its site's listed position, with a row for each direction of the field. An element's sites are numbered in the structure's order.", "The listed frequencies are harmonic, at Γ and transverse, with each degenerate set given once. Stability away from Γ wasn't calculated.", "The values leave out spin–orbit coupling."], "caution": "Some of these results are doubtful; see the notes after them.", "structure": {"cell": {"a": 13.21, "b": 3.564, "c": 8.495, "beta": 105.65}, "sites": [["Hf", "4i", 0.3342, 0, 0.6719], ["Ti", "2a", 0, 0, 0], ["S", "4i", 0.0262, 0, 0.2949], ["S", "4i", 0.306, 0, 0.3623], ["S", "4i", 0.3689, 0, 0.9778]], "relaxed_in": "r²SCAN+rVV10", "starting_structure": "a calculated one from the Alexandria database"}, "values": {"static_permittivity": 95.8, "electronic_permittivity": 9.45, "ionic_permittivity": 86.4, "refractive_index": 3.07, "principal_refractive_indices": [2.363, 3.357, 3.393], "birefringence": 1.03, "reflectance_below_the_gap": 0.259, "electronic_polarisability_Å3_per_formula_unit": 33.9, "static_permittivity_tensor": [[16.4, 0, 19.4], [0, 228, 0], [19.4, 0, 43.6]], "electronic_permittivity_tensor": [[6.79, 0, 2.32], [0, 11.5, 0], [2.32, 0, 10.1]], "born_charges_e": [{"site": "Hf", "mean": 5.14, "tensor": [[3.14, 0, 2.22], [0, 6.37, 0], [2.37, 0, 5.91]]}, {"site": "Ti", "mean": 5.54, "tensor": [[2.72, 0, 1.77], [0, 8.17, 0], [1.53, 0, 5.72]]}, {"site": "S1", "mean": -2.54, "tensor": [[-1.41, 0, -1.01], [0, -3.14, 0], [-1.1, 0, -3.07]]}, {"site": "S2", "mean": -2.67, "tensor": [[-1.62, 0, -1.06], [0, -3.28, 0], [-1.09, 0, -3.11]]}, {"site": "S3", "mean": -2.7, "tensor": [[-1.47, 0, -1.04], [0, -4.04, 0], [-0.94, 0, -2.59]]}], "infrared_active_frequencies_cm-1": [49, 83, 123, 137, 191, 192, 264, 265, 306, 328, 341, 347], "permittivity_that_each_adds": [60.6, 0.29, 9.73, 11.3, 2.47, 1.64, 0.03, 0.02, 0.11, 0.02, 0.16, 0.06], "other_optical_frequencies_cm-1": [52, 76, 132, 210, 229, 254, 256, 268, 296, 311, 321, 346], "highest_polar_longitudinal_frequency_cm-1": 363}, "ground_state": {"method": "r²SCAN+rVV10", "program": "dft", "energy_above_hull_meV_per_atom": 14, "magnetic_order": "none"}, "notes_on_the_results": {"notes": ["Light that passes straight through the layers has indices of 3.357 and 3.393, which differ by 0.036. The least direct gap is only 0.73 eV in r²SCAN+rVV10, whose gaps are usually too narrow, so the electronic permittivity and the figures that grow with it may be too large. In our tests r²SCAN's ε∞ was 7% above measurement in GaAs, but 29% in Cu₂O, whose band edge has d states.", "For a field straight across the layers the static permittivity is 6.29. Of the 86.4 that the ions add to the mean permittivity, 60.6 comes from the vibration at 49 cm⁻¹ (kinetic energy 89% Ti), 11.3 from that at 137 cm⁻¹ (66% S and 33% Hf) and 9.73 from that at 123 cm⁻¹ (72% S and 27% Hf). The polar vibrations' mean frequency, weighted by what each adds and taken over inverse squares, is 56 cm⁻¹.", "The lowest optical vibration's kinetic energy is 89% Ti, and the highest one's 72% S and 24% Ti.", "The structure's symmetry forbids piezoelectricity.", "The remaining notes are on the crystal's structure and ground state.", "At its size, the gap in r²SCAN+rVV10 is typically 20 to 40% too narrow, by our tests, and can be under half the real one."]}, "run_times": {"this_property": ["r²SCAN+rVV10 finite-difference Γ-point phonons with their ground state, 2 runs (9 atoms): 1.8 min (225 k-points) and 6.5 min (960 k-points) on 16 vCPUs (AMD EPYC).", "r²SCAN DFPT permittivity and Born charges with their ground state (9 atoms, 225 k-points, further k-points of its own for the field's response): 39 s on 16 vCPUs (AMD EPYC).", "Together these used 2.4 vCPU-hours."]}}